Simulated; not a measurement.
{"material": "amorphous Sc₀.₇Si₀.₃O₁.₆₅ on Si", "family": "amorphous insulators on silicon, germanium and other cubic channels", "design": {"channel": "Si", "host": "Sc", "guest": "Si", "share": 0.3, "nitrogen": 0}, "what": "one periodic stack of amorphous Sc₀.₇Si₀.₃O₁.₆₅ and Si(001), with two interfaces", "formula": "Sc32O92Si102", "method": "A stack is periodic, with two abrupt interfaces on Si(001), and has no native oxide, interlayer, hydrogen or fixed charge. The insulator has just enough extra anions to take the electrons of the faces' cut bonds. The insulator was melted and quenched between the faces by the learned potential PET-MAD, with every mass set to 25 u, under restraints that keep the channel whole, its back bonds free of anions, the anions apart and the film unpolarised. Then r²SCAN relaxed it for up to about eight steps at one k-point, with the channel's inner planes held, and lined up the two sides by the potentials at their atoms. The insulator's edges are medians over 6 cells of the glass alone, which PET-MAD quenched and r²SCAN relaxed. They are from PBE0 with 1/ε∞ of exact exchange, in one snapshot of PET-MAD's zero-point and 300 K vibrations. The channel's edges are HSE06's at r²SCAN's lattice, with the valence edge raised as spin–orbit coupling raises r²SCAN's. The code is our DFT code, but for the channel's lattice and spin–orbit shift and the glass's ε∞, which are VASP's.", "check_against_measurements": {"summary": "This method failed its check, against internal photoemission from one group on 12 channels and photoemission from seven groups on silicon. Between channels, a change in the insulator's conduction edge over the channel's valence edge was 0.68 eV off (root mean square), where 0.5 was allowed and predicting no change gives 0.70. A change of insulator was 0.69 eV off for electrons, against 0.64, and 0.87 for holes, against 0.92. Without silica, both were about twice as far off as predicting no change. Against internal photoemission, the conduction edges of insulators other than silica lay 0.5 eV too low on silicon, on average, and 0.5 eV too high on germanium. Barriers for holes were 0.7 eV too high on average, and Al₂O₃'s and HfO₂'s on silicon 0.9 to 2.3 eV too high. Nine of the alloy channels weren't compared, SiGe among them. The channel's gap, which the barrier for electrons subtracts, is unchecked, as are the density, the permittivity and the bonds.", "properties": {}}, "caveats": ["The potential feels no long-range field, and it sets where the ions near the interface end up, and so the interface's dipole. Melting eight pairs again in r²SCAN moved their mean barriers by up to 0.7 eV, and the standard errors leave that out.", "A stack has a gap if r²SCAN gives it over 0.3 eV at its one k-point. The others are averaged in, and the mean is unsound if they are the majority.", "By our own rule, a cell is partly crystallised if its cations' strongest Bragg peak is over half a perfect crystal's. Glassy ones have 0.15 to 0.4 of it, and some lie between.", "The hybrid's gaps of these glasses can miss those of real films by about 2 eV either way. Silica's is 9.9 eV against a measured 8.9 (Afanas'ev and Stesmans, 2000)."], "against_photoemission": "This very pair wasn't compared. In the check's Sc₂O₃ on Si, the insulator's conduction edge over the channel's valence edge is 0.33 eV below one group's measured value, and the barrier for holes is 0.51 eV above what follows from that group's gap of the insulator. This design may miss by another amount.", "this_stack": {"electron_barrier_ev": 2.225, "hole_barrier_ev": 3.495, "r2scan_gap_at_one_k_point_ev": 1.317}, "mean_of_all_stacks": {"electron_barrier_ev": 2.138, "hole_barrier_ev": 3.585, "percent_with_a_gap": 100.0}, "partly_crystallised": false, "strongest_bragg_peak_of_the_cations": 0.252, "mean_atom_of_the_channel_faces": {"bonds_to_insulator_anions": 2.0, "bonds_to_insulator_cations": 0.0, "bonds_along_the_face": 0.0, "share_with_under_four_bonds": 0.0}, "largest_force_left_ev_angstrom": 0.085, "quench_ps": 13.8, "structure_from_learned_potential": {"lattice_angstrom": [[10.88, 0.0, 0.0], [0.0, 10.88, 0.0], [0.0, 0.0, 30.682]], "sites_fractional": [["Si", 0.9746, 0.9682, 0.4398], ["Si", 0.2608, 0.2675, 0.4501], ["Si", 0.983, 0.477, 0.437], ["Si", 0.2716, 0.7673, 0.45], ["Si", 0.486, 0.9723, 0.4466], ["Si", 0.7683, 0.2703, 0.4402], ["Si", 0.4793, 0.477, 0.4441], ["Si", 0.7616, 0.7655, 0.4433], ["Si", 0.1257, 0.3641, 0.3982], ["Si", 0.3696, 0.1181, 0.4054], ["Si", 0.1273, 0.8657, 0.401], ["Si", 0.3705, 0.6231, 0.4023], ["Si", 0.6224, 0.375, 0.3984], ["Si", 0.871, 0.119, 0.3985], ["Si", 0.6201, 0.8702, 0.3985], ["Si", 0.8693, 0.6228, 0.3985], ["Si", 0.9984, 0.2432, 0.3543], ["Si", 0.2475, 0.999, 0.3569], ["Si", 0.0001, 0.7463, 0.3553], ["Si", 0.2479, 0.4989, 0.3557], ["Si", 0.4947, 0.2435, 0.3569], ["Si", 0.7443, 0.9976, 0.3544], ["Si", 0.4965, 0.7439, 0.3553], ["Si", 0.7461, 0.4998, 0.354], ["Si", 0.125, 0.125, 0.3103], ["Si", 0.375, 0.375, 0.3103], ["Si", 0.125, 0.625, 0.3103], ["Si", 0.375, 0.875, 0.3103], ["Si", 0.625, 0.125, 0.3103], ["Si", 0.875, 0.375, 0.3103], ["Si", 0.625, 0.625, 0.3103], ["Si", 0.875, 0.875, 0.3103], ["Si", 0.0, 0.0, 0.2659], ["Si", 0.25, 0.25, 0.2659], ["Si", 0.0, 0.5, 0.2659], ["Si", 0.25, 0.75, 0.2659], ["Si", 0.5, 0.0, 0.2659], ["Si", 0.75, 0.25, 0.2659], ["Si", 0.5, 0.5, 0.2659], ["Si", 0.75, 0.75, 0.2659], ["Si", 0.125, 0.375, 0.2216], ["Si", 0.375, 0.125, 0.2216], ["Si", 0.125, 0.875, 0.2216], ["Si", 0.375, 0.625, 0.2216], ["Si", 0.625, 0.375, 0.2216], ["Si", 0.875, 0.125, 0.2216], ["Si", 0.625, 0.875, 0.2216], ["Si", 0.875, 0.625, 0.2216], ["Si", 0.0, 0.25, 0.1773], ["Si", 0.25, 0.0, 0.1773], ["Si", 0.0, 0.75, 0.1773], ["Si", 0.25, 0.5, 0.1773], ["Si", 0.5, 0.25, 0.1773], ["Si", 0.75, 0.0, 0.1773], ["Si", 0.5, 0.75, 0.1773], ["Si", 0.75, 0.5, 0.1773], ["Si", 0.125, 0.125, 0.133], ["Si", 0.375, 0.375, 0.133], ["Si", 0.125, 0.625, 0.133], ["Si", 0.375, 0.875, 0.133], ["Si", 0.625, 0.125, 0.133], ["Si", 0.875, 0.375, 0.133], ["Si", 0.625, 0.625, 0.133], ["Si", 0.875, 0.875, 0.133], ["Si", 0.9991, 0.9986, 0.089], ["Si", 0.2524, 0.2512, 0.0877], ["Si", 0.0013, 0.4968, 0.0867], ["Si", 0.2596, 0.7457, 0.0877], ["Si", 0.5015, 0.9924, 0.0876], ["Si", 0.755, 0.2506, 0.0882], ["Si", 0.5026, 0.4976, 0.0872], ["Si", 0.7497, 0.7507, 0.0865], ["Si", 0.1314, 0.3756, 0.0408], ["Si", 0.3818, 0.1247, 0.0452], ["Si", 0.1307, 0.8748, 0.0473], ["Si", 0.3839, 0.62, 0.0396], ["Si", 0.6324, 0.3751, 0.0431], ["Si", 0.8778, 0.1243, 0.0432], ["Si", 0.621, 0.8675, 0.0388], ["Si", 0.8782, 0.6267, 0.0423], ["Si", 0.0282, 0.2244, 0.9989], ["Si", 0.2354, 0.019, 0.0035], ["Si", 0.0322, 0.7311, 0.0019], ["Si", 0.2393, 0.5182, 0.9946], ["Si", 0.5274, 0.2269, 0.0013], ["Si", 0.7306, 0.0184, 0.0004], ["Si", 0.5259, 0.7149, 0.9883], ["Si", 0.7429, 0.514, 0.9973], ["O", 0.2789, 0.9498, 0.9594], ["O", 0.9821, 0.2698, 0.9498], ["O", 0.2502, 0.1823, 0.5934], ["Si", 0.0234, 0.4859, 0.7911], ["O", 0.8735, 0.4637, 0.6949], ["O", 0.037, 0.0299, 0.4826], ["O", 0.4501, 0.7491, 0.8282], ["Sc", 0.3159, 0.7847, 0.5538], ["O", 0.6852, 0.7573, 0.5793], ["Si", 0.3659, 0.161, 0.7599], ["O", 0.0692, 0.1225, 0.8255], ["Sc", 0.816, 0.7054, 0.8206], ["Sc", 0.374, 0.5147, 0.6177], ["O", 0.7748, 0.686, 0.6867], ["O", 0.5161, 0.4205, 0.5824], ["O", 0.8753, 0.3774, 0.4562], ["Sc", 0.1492, 0.9483, 0.8162], ["O", 0.0537, 0.5276, 0.4784], ["O", 0.6728, 0.5876, 0.8361], ["Sc", 0.4963, 0.5873, 0.8024], ["O", 0.2276, 0.7212, 0.4983], ["Sc", 0.6487, 0.1075, 0.5363], ["Sc", 0.082, 0.6053, 0.5351], ["O", 0.1402, 0.2823, 0.6964], ["O", 0.792, 0.0098, 0.8637], ["O", 0.0473, 0.0013, 0.5672], ["Sc", 0.2862, 0.1982, 0.6603], ["O", 0.2687, 0.9177, 0.8705], ["Sc", 0.089, 0.1895, 0.7637], ["Si", 0.5971, 0.316, 0.7694], ["O", 0.1545, 0.8268, 0.6481], ["O", 0.1934, 0.6719, 0.587], ["O", 0.5694, 0.6746, 0.7413], ["O", 0.2696, 0.4299, 0.5657], ["O", 0.5512, 0.9446, 0.739], ["O", 0.7246, 0.2384, 0.4892], ["Sc", 0.354, 0.7245, 0.8828], ["Si", 0.0521, 0.6069, 0.8804], ["Sc", 0.4561, 0.9013, 0.7925], ["Si", 0.3733, 0.0936, 0.5824], ["Sc", 0.6757, 0.5401, 0.6866], ["O", 0.7244, 0.4889, 0.5463], ["O", 0.0503, 0.7909, 0.7229], ["O", 0.9875, 0.8639, 0.8083], ["O", 0.3684, 0.567, 0.7434], ["Sc", 0.2079, 0.8846, 0.7184], ["O", 0.0868, 0.0009, 0.7515], ["Sc", 0.2453, 0.4466, 0.7143], ["Sc", 0.3997, 0.3547, 0.5303], ["O", 0.9287, 0.6907, 0.875], ["Sc", 0.8693, 0.867, 0.9124], ["O", 0.8185, 0.4495, 0.9573], ["O", 0.2756, 0.8592, 0.7764], ["O", 0.9629, 0.7292, 0.5409], ["O", 0.8429, 0.8961, 0.6114], ["O", 0.8768, 0.5236, 0.7894], ["Sc", 0.8496, 0.3514, 0.527], ["Si", 0.1484, 0.6796, 0.638], ["Sc", 0.9369, 0.1266, 0.8682], ["O", 0.6557, 0.3928, 0.7289], ["O", 0.4606, 0.1808, 0.551], ["O", 0.5045, 0.2117, 0.7519], ["O", 0.0115, 0.6222, 0.6456], ["Si", 0.0203, 0.217, 0.6733], ["O", 0.3828, 0.8668, 0.4622], ["Si", 0.9717, 0.0669, 0.529], ["O", 0.0154, 0.9825, 0.8979], ["Sc", 0.9384, 0.636, 0.7129], ["O", 0.8727, 0.8641, 0.4572], ["O", 0.5106, 0.5109, 0.4944], ["O", 0.0918, 0.5273, 0.7461], ["Si", 0.9604, 0.8785, 0.7552], ["O", 0.6431, 0.6148, 0.9732], ["Sc", 0.4778, 0.9547, 0.6819], ["O", 0.382, 0.7931, 0.6964], ["O", 0.5664, 0.0229, 0.4859], ["Si", 0.6928, 0.8801, 0.612], ["Sc", 0.7108, 0.8348, 0.728], ["Sc", 0.9167, 0.4651, 0.6289], ["O", 0.3812, 0.3632, 0.4569], ["O", 0.6304, 0.9883, 0.5836], ["O", 0.991, 0.2961, 0.6297], ["O", 0.6145, 0.4353, 0.9002], ["O", 0.5368, 0.4029, 0.8062], ["O", 0.6322, 0.8765, 0.6602], ["Sc", 0.3868, 0.0766, 0.8705], ["Si", 0.9189, 0.3865, 0.9248], ["O", 0.9992, 0.797, 0.9555], ["Si", 0.4449, 0.6601, 0.7103], ["O", 0.6294, 0.1231, 0.9862], ["O", 0.496, 0.5881, 0.6667], ["O", 0.7893, 0.9571, 0.9581], ["O", 0.7237, 0.4548, 0.629], ["Sc", 0.7061, 0.4024, 0.8473], ["O", 0.3423, 0.9599, 0.5637], ["O", 0.7052, 0.7987, 0.8836], ["O", 0.4755, 0.7342, 0.9376], ["O", 0.3587, 0.0729, 0.8028], ["O", 0.7069, 0.7285, 0.4913], ["O", 0.5432, 0.9832, 0.8531], ["O", 0.4668, 0.2867, 0.96], ["O", 0.4197, 0.0805, 0.6339], ["O", 0.3706, 0.2443, 0.8769], ["O", 0.3313, 0.0762, 0.7155], ["Sc", 0.1289, 0.301, 0.5626], ["O", 0.1298, 0.1186, 0.9871], ["O", 0.8621, 0.322, 0.8809], ["O", 0.8594, 0.7441, 0.7597], ["O", 0.1678, 0.6967, 0.8934], ["O", 0.2411, 0.5864, 0.6637], ["O", 0.8533, 0.9523, 0.7295], ["O", 0.8297, 0.0204, 0.5276], ["O", 0.2947, 0.4775, 0.9488], ["Sc", 0.6006, 0.6328, 0.5384], ["O", 0.3455, 0.3678, 0.6629], ["Sc", 0.0157, 0.9405, 0.6252], ["Sc", 0.8436, 0.3503, 0.7459], ["Sc", 0.6027, 0.6184, 0.8986], ["Si", 0.6634, 0.4006, 0.5848], ["O", 0.136, 0.6283, 0.9887], ["O", 0.2674, 0.2715, 0.7631], ["Sc", 0.1491, 0.8812, 0.9213], ["Si", 0.6777, 0.9188, 0.8508], ["O", 0.441, 0.6653, 0.5689], ["O", 0.0194, 0.492, 0.9128], ["O", 0.9281, 0.2106, 0.7149], ["O", 0.2278, 0.261, 0.502], ["O", 0.4323, 0.5621, 0.8724], ["O", 0.9792, 0.2164, 0.5327], ["O", 0.6897, 0.8527, 0.8035], ["O", 0.0895, 0.5417, 0.8338], ["O", 0.7248, 0.2732, 0.7942], ["Sc", 0.824, 0.8293, 0.5386], ["O", 0.0031, 0.3377, 0.7871], ["Sc", 0.4202, 0.3883, 0.9101], ["O", 0.0762, 0.0844, 0.6592], ["O", 0.9919, 0.4482, 0.5636], ["O", 0.7226, 0.2693, 0.572]]}, "structure_after_r2scan": {"lattice_angstrom": [[10.88, 0.0, 0.0], [0.0, 10.88, 0.0], [0.0, 0.0, 30.682]], "sites_fractional": [["Si", 0.9742, 0.9746, 0.4403], ["Si", 0.2632, 0.2743, 0.4494], ["Si", 0.9828, 0.4808, 0.4373], ["Si", 0.2709, 0.772, 0.4493], ["Si", 0.4845, 0.9749, 0.4481], ["Si", 0.7662, 0.2746, 0.4399], ["Si", 0.4811, 0.4836, 0.4436], ["Si", 0.7619, 0.7717, 0.4428], ["Si", 0.1259, 0.3688, 0.3985], ["Si", 0.3688, 0.1205, 0.4065], ["Si", 0.1268, 0.8711, 0.4014], ["Si", 0.3703, 0.6275, 0.4022], ["Si", 0.6221, 0.379, 0.3981], ["Si", 0.8698, 0.1226, 0.3988], ["Si", 0.6185, 0.8747, 0.399], ["Si", 0.8701, 0.6272, 0.3991], ["Si", 0.9994, 0.2451, 0.3544], ["Si", 0.2489, 0.0011, 0.3567], ["Si", 0.0013, 0.7487, 0.3553], ["Si", 0.2492, 0.5006, 0.3554], ["Si", 0.4947, 0.2448, 0.357], ["Si", 0.7449, 0.9988, 0.3543], ["Si", 0.4979, 0.7462, 0.3551], ["Si", 0.7483, 0.502, 0.3539], ["Si", 0.125, 0.125, 0.3103], ["Si", 0.375, 0.375, 0.3103], ["Si", 0.125, 0.625, 0.3103], ["Si", 0.375, 0.875, 0.3103], ["Si", 0.625, 0.125, 0.3103], ["Si", 0.875, 0.375, 0.3103], ["Si", 0.625, 0.625, 0.3103], ["Si", 0.875, 0.875, 0.3103], ["Si", 0.0, 0.0, 0.2659], ["Si", 0.25, 0.25, 0.2659], ["Si", 0.0, 0.5, 0.2659], ["Si", 0.25, 0.75, 0.2659], ["Si", 0.5, 0.0, 0.2659], ["Si", 0.75, 0.25, 0.2659], ["Si", 0.5, 0.5, 0.2659], ["Si", 0.75, 0.75, 0.2659], ["Si", 0.125, 0.375, 0.2216], ["Si", 0.375, 0.125, 0.2216], ["Si", 0.125, 0.875, 0.2216], ["Si", 0.375, 0.625, 0.2216], ["Si", 0.625, 0.375, 0.2216], ["Si", 0.875, 0.125, 0.2216], ["Si", 0.625, 0.875, 0.2216], ["Si", 0.875, 0.625, 0.2216], ["Si", 0.0, 0.25, 0.1773], ["Si", 0.25, 0.0, 0.1773], ["Si", 0.0, 0.75, 0.1773], ["Si", 0.25, 0.5, 0.1773], ["Si", 0.5, 0.25, 0.1773], ["Si", 0.75, 0.0, 0.1773], ["Si", 0.5, 0.75, 0.1773], ["Si", 0.75, 0.5, 0.1773], ["Si", 0.125, 0.125, 0.133], ["Si", 0.375, 0.375, 0.133], ["Si", 0.125, 0.625, 0.133], ["Si", 0.375, 0.875, 0.133], ["Si", 0.625, 0.125, 0.133], ["Si", 0.875, 0.375, 0.133], ["Si", 0.625, 0.625, 0.133], ["Si", 0.875, 0.875, 0.133], ["Si", 0.9977, 0.0008, 0.0892], ["Si", 0.2505, 0.253, 0.088], ["Si", 1.0, 0.4988, 0.087], ["Si", 0.2574, 0.7481, 0.0881], ["Si", 0.4988, 0.9952, 0.0878], ["Si", 0.7534, 0.2525, 0.0884], ["Si", 0.5016, 0.4992, 0.0875], ["Si", 0.7482, 0.7523, 0.0871], ["Si", 0.1301, 0.3789, 0.0411], ["Si", 0.3804, 0.1294, 0.0451], ["Si", 0.1294, 0.8781, 0.0477], ["Si", 0.3816, 0.6233, 0.0406], ["Si", 0.6307, 0.3778, 0.0432], ["Si", 0.8766, 0.1273, 0.0435], ["Si", 0.6191, 0.8702, 0.0401], ["Si", 0.8777, 0.6312, 0.0427], ["Si", 0.0265, 0.2288, 0.9996], ["Si", 0.2336, 0.0232, 0.0045], ["Si", 0.031, 0.7362, 0.0021], ["Si", 0.2374, 0.5231, 0.9958], ["Si", 0.526, 0.2314, 0.0009], ["Si", 0.7279, 0.0217, 0.0023], ["Si", 0.5232, 0.7199, 0.9908], ["Si", 0.7408, 0.5193, 0.9988], ["O", 0.2776, 0.9549, 0.96], ["O", 0.9806, 0.2794, 0.9508], ["O", 0.2472, 0.2, 0.5928], ["Si", 0.0169, 0.5028, 0.7921], ["O", 0.8688, 0.4826, 0.6954], ["O", 0.0365, 0.0367, 0.4832], ["O", 0.4395, 0.7648, 0.8294], ["Sc", 0.3153, 0.801, 0.5501], ["O", 0.6839, 0.772, 0.5791], ["Si", 0.3614, 0.1766, 0.7595], ["O", 0.0643, 0.1361, 0.8267], ["Sc", 0.8121, 0.7201, 0.8205], ["Sc", 0.3716, 0.5342, 0.6163], ["O", 0.7683, 0.7033, 0.6873], ["O", 0.5155, 0.4378, 0.5822], ["O", 0.873, 0.3816, 0.4552], ["Sc", 0.1445, 0.962, 0.8165], ["O", 0.0454, 0.5236, 0.4818], ["O", 0.6668, 0.6051, 0.8367], ["Sc", 0.4907, 0.6048, 0.8036], ["O", 0.2211, 0.7255, 0.4973], ["Sc", 0.6465, 0.1197, 0.536], ["Sc", 0.0802, 0.618, 0.535], ["O", 0.135, 0.3056, 0.6952], ["O", 0.7861, 0.0227, 0.8644], ["O", 0.0464, 0.0207, 0.568], ["Sc", 0.2801, 0.2166, 0.6597], ["O", 0.2605, 0.9345, 0.871], ["Sc", 0.0844, 0.2055, 0.7654], ["Si", 0.5925, 0.3341, 0.7692], ["O", 0.1495, 0.8442, 0.6482], ["O", 0.1925, 0.6917, 0.5859], ["O", 0.5599, 0.6982, 0.7435], ["O", 0.2695, 0.447, 0.5646], ["O", 0.5468, 0.9637, 0.7386], ["O", 0.7219, 0.2484, 0.4894], ["Sc", 0.3497, 0.737, 0.8851], ["Si", 0.0477, 0.6194, 0.8815], ["Sc", 0.452, 0.9147, 0.7919], ["Si", 0.3697, 0.1098, 0.5821], ["Sc", 0.6727, 0.5554, 0.6853], ["O", 0.7252, 0.5037, 0.5462], ["O", 0.0452, 0.8103, 0.7228], ["O", 0.9824, 0.8781, 0.809], ["O", 0.3625, 0.584, 0.7427], ["Sc", 0.2029, 0.9054, 0.7177], ["O", 0.0806, 0.0167, 0.7527], ["Sc", 0.2382, 0.468, 0.7125], ["Sc", 0.401, 0.3692, 0.5295], ["O", 0.9231, 0.7014, 0.8757], ["Sc", 0.8647, 0.8767, 0.9132], ["O", 0.8153, 0.4586, 0.9576], ["O", 0.2709, 0.8767, 0.7757], ["O", 0.9601, 0.7413, 0.5417], ["O", 0.8414, 0.911, 0.6132], ["O", 0.869, 0.5364, 0.7933], ["Sc", 0.8485, 0.3651, 0.5255], ["Si", 0.1454, 0.6984, 0.6365], ["Sc", 0.9314, 0.1393, 0.8694], ["O", 0.6512, 0.4119, 0.729], ["O", 0.4592, 0.1954, 0.5511], ["O", 0.499, 0.2308, 0.7516], ["O", 0.0095, 0.6383, 0.6447], ["Si", 0.0161, 0.2326, 0.6747], ["O", 0.3823, 0.8686, 0.4661], ["Si", 0.9703, 0.0803, 0.5287], ["O", 0.008, 0.9968, 0.8996], ["Sc", 0.9353, 0.6561, 0.7111], ["O", 0.8716, 0.8713, 0.4585], ["O", 0.5101, 0.5198, 0.4944], ["O", 0.0819, 0.5469, 0.7467], ["Si", 0.9556, 0.8947, 0.7558], ["O", 0.6396, 0.6198, 0.9755], ["Sc", 0.4747, 0.9718, 0.6811], ["O", 0.3775, 0.8115, 0.6964], ["O", 0.5642, 0.0254, 0.4879], ["Si", 0.6918, 0.8943, 0.6121], ["Sc", 0.705, 0.8527, 0.7285], ["Sc", 0.9145, 0.4775, 0.6283], ["O", 0.3848, 0.3687, 0.4568], ["O", 0.6296, 0.0043, 0.5847], ["O", 0.9747, 0.306, 0.6317], ["O", 0.6135, 0.448, 0.8994], ["O", 0.5335, 0.4202, 0.8066], ["O", 0.6286, 0.8911, 0.6603], ["Sc", 0.3807, 0.0905, 0.8699], ["Si", 0.9175, 0.3966, 0.9257], ["O", 0.9968, 0.8048, 0.9561], ["Si", 0.4402, 0.6789, 0.7106], ["O", 0.6273, 0.1258, 0.9874], ["O", 0.4932, 0.6067, 0.6673], ["O", 0.7856, 0.9608, 0.9596], ["O", 0.7217, 0.4689, 0.6286], ["Sc", 0.7064, 0.4206, 0.8463], ["O", 0.3383, 0.9754, 0.5639], ["O", 0.6996, 0.8122, 0.8844], ["O", 0.4736, 0.7425, 0.94], ["O", 0.357, 0.0874, 0.8022], ["O", 0.706, 0.7365, 0.4912], ["O", 0.537, 0.9956, 0.8539], ["O", 0.4692, 0.2881, 0.958], ["O", 0.4145, 0.0986, 0.6338], ["O", 0.3626, 0.2581, 0.8764], ["O", 0.3264, 0.0933, 0.7151], ["Sc", 0.1307, 0.3161, 0.5588], ["O", 0.1272, 0.1219, 0.9873], ["O", 0.8601, 0.3337, 0.8817], ["O", 0.856, 0.7583, 0.7597], ["O", 0.1632, 0.7094, 0.8948], ["O", 0.2383, 0.6061, 0.6625], ["O", 0.8465, 0.9691, 0.7316], ["O", 0.8289, 0.0328, 0.5281], ["O", 0.2951, 0.4841, 0.9499], ["Sc", 0.5989, 0.645, 0.5378], ["O", 0.3396, 0.3877, 0.6622], ["Sc", 0.0126, 0.96, 0.6254], ["Sc", 0.84, 0.367, 0.7458], ["Sc", 0.5995, 0.6304, 0.8998], ["Si", 0.6625, 0.4152, 0.5841], ["O", 0.1333, 0.6322, 0.989], ["O", 0.2609, 0.2848, 0.7635], ["Sc", 0.1428, 0.8955, 0.9225], ["Si", 0.6719, 0.9319, 0.8517], ["O", 0.4384, 0.6811, 0.568], ["O", 0.0165, 0.5037, 0.9139], ["O", 0.927, 0.2251, 0.7171], ["O", 0.2293, 0.2718, 0.5018], ["O", 0.4296, 0.5768, 0.8736], ["O", 0.9775, 0.23, 0.5313], ["O", 0.6828, 0.8658, 0.8042], ["O", 0.0862, 0.5563, 0.8347], ["O", 0.7203, 0.2897, 0.7935], ["Sc", 0.8215, 0.8409, 0.5368], ["O", 0.9991, 0.3547, 0.7875], ["Sc", 0.4186, 0.3979, 0.9105], ["O", 0.078, 0.1014, 0.6611], ["O", 0.9922, 0.4592, 0.5654], ["O", 0.7206, 0.2838, 0.5714]]}, "definitions": "The barrier for holes is the channel's valence edge less the insulator's, and that for electrons is the insulator's conduction edge less the channel's. By our own rule, the glass's valence edge passes over one filled level for every 20 anions, which in oxides usually puts it 0.2 to 0.7 eV under the highest, and with nitrogen can put it further. Its conduction edge passes over up to as many empty levels that are spread over fewer than ten atoms.", "run_times": ["r²SCAN and HSE06 on the channel's crystal in our DFT code (8 atoms): 26 s on 16 vCPUs (Intel Xeon).", "melt, quench and vibrations of the glass with PET-MAD, 6 runs (106 atoms): 912 to 1,011 s each on 4 vCPUs (Intel Xeon).", "r²SCAN relaxation of the glass in our DFT code, 6 runs (106 atoms): 208 to 504 s each on 16 vCPUs (AMD EPYC, Intel Xeon).", "levels of the glass in our DFT code, once with HSE06 and twice with dielectric-dependent PBE0, 6 runs (106 atoms): 251 to 939 s each on 16 vCPUs (AMD EPYC, Intel Xeon).", "melt and quench of the insulator on the channel with PET-MAD, 10 runs (226 atoms): 924 to 1,342 s each on 16 vCPUs (AMD EPYC).", "r²SCAN relaxation of the stack in our DFT code, 10 runs (226 atoms): 119 to 184 s each on 16 vCPUs (AMD EPYC, Intel Xeon)."]}